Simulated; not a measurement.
{"formula": "NbNi3", "space_group": "I4/mmm", "property": "phonon spectrum", "method": {"name": "harmonic phonons by finite displacements in r²SCAN", "program": "The DFT code for the forces and phonopy 4.13 for the interpolation, with our own scripts for the force constants and sums", "known_error": "In our tests on crystals that r²SCAN makes metals without moments, the entropy at 298 K was typically 2% from the measured one and at worst 13% too low (13 crystals), the highest optical frequency at Γ, without any longitudinal shift, typically 4% and at worst 14% (14), and the zone's boundary wasn't tested."}, "notes": ["The force constants are from frozen waves at 4 distinct wavevectors, on a superlattice that is at least 7 Å across.", "The electrons are smeared by 0.15 eV, which weakens any anomaly that comes from the Fermi surface.", "On a superlattice under 10 Å across the displacements may be off by 5% or more, since it has few of the long waves on which they rest.", "The sums over the modes are given whether or not the crystal survives to each temperature, and leave out anharmonicity, thermal expansion and the electrons' part.", "The k-points can move a metal's low modes far: in our tests a denser mesh raised one by half in one metal, and made a large imaginary one real in another.", "An instability that the Fermi surface causes between the calculated wavevectors could be missed, as could a weak one to a uniform strain.", "The Debye temperature is that of a Debye spectrum with the same mean frequency, and can lie far from the usual one, which rests on the sound waves.", "The dispersion's lines are in the reciprocal axes of the conventional cell, and run from Γ up to the wave that doubles the primitive cell. A point with * is interpolated, which is least sure for the lowest branches, and can make a real mode imaginary. On a superlattice under 10 Å across, a low mode with * can be off by half or more, as one was in our test of HfVGe.", "Wavevectors q are in the reciprocal axes of the conventional cell.", "The remaining notes are on the crystal's structure and ground state.", "A real form can lie above another if it is made at high pressure or temperature. DFT can also misrank two forms, as r²SCAN puts rutile above anatase, and hcp Co above bcc."], "values": {"has_imaginary_modes": false, "highest_frequency_cm-1": 264, "optical_frequencies_at_gamma_cm-1": [180, 198, 198, 215, 221, 221, 241, 243, 243], "frequencies_at_zone_boundary_cm-1": {"q = (1/2, 1/2, 0)": [116, 118, 133, 156, 160, 169, 186, 201, 239, 254, 255, 262], "q = (1/2, 0, 1/2)": [131, 149, 159, 179, 182, 188, 218, 221, 222, 233, 238, 246], "q = (0, 0, 1)": [137, 137, 141, 141, 173, 197, 197, 198, 227, 228, 252, 252]}, "dispersion_cm-1": {"(ζ, 0, 0)": {"ζ = 0": [0, 0, 0, 180, 198, 198, 215, 221, 221, 241, 243, 243], "ζ = 1/4*": [85, 91, 130, 165, 186, 204, 209, 216, 230, 231, 246, 247], "ζ = 1/2*": [142, 151, 155, 166, 196, 196, 204, 218, 221, 230, 237, 252], "ζ = 3/4*": [140, 155, 157, 159, 178, 191, 201, 204, 226, 233, 246, 248], "ζ = 1": [137, 137, 141, 141, 173, 197, 197, 198, 227, 228, 252, 252]}, "(ζ, ζ, 0)": {"ζ = 0": [0, 0, 0, 180, 198, 198, 215, 221, 221, 241, 243, 243], "ζ = 1/8*": [60, 61, 98, 172, 193, 198, 206, 218, 233, 235, 240, 250], "ζ = 1/4*": [103, 114, 153, 175, 180, 183, 193, 206, 228, 232, 254, 256], "ζ = 3/8*": [121, 124, 156, 161, 163, 173, 175, 215, 224, 248, 257, 260], "ζ = 1/2": [116, 118, 133, 156, 160, 169, 186, 201, 239, 254, 255, 262]}, "(0, 0, ζ)": {"ζ = 0": [0, 0, 0, 180, 198, 198, 215, 221, 221, 241, 243, 243], "ζ = 1/4*": [38, 38, 72, 181, 194, 194, 212, 217, 217, 243, 245, 245], "ζ = 1/2*": [75, 75, 135, 183, 183, 183, 207, 208, 208, 246, 249, 249], "ζ = 3/4*": [109, 109, 164, 164, 170, 199, 200, 200, 201, 243, 251, 251], "ζ = 1": [137, 137, 141, 141, 173, 197, 197, 198, 227, 228, 252, 252]}}, "density_of_states": {"bin_width_cm-1": 20, "percent_of_modes": [0, 0, 0, 1, 1, 3, 9, 9, 17, 17, 12, 11, 20, 1]}, "mean_frequency_cm-1": 192, "mean_frequency_by_element_cm-1": {"Nb": 184, "Ni": 194}, "debye_temperature_of_the_mean_frequency_K": 368, "widest_gap_cm-1": 0, "zero_point_energy_meV_per_atom": 35.6, "vibrational_free_energy_meV_per_atom": {"50 K": 36, "100 K": 33, "200 K": 19, "298 K": -6, "600 K": -124, "1000 K": -341}, "vibrational_entropy_J_per_K_mol_atoms": {"50 K": 1.2, "100 K": 7.2, "200 K": 19.7, "298 K": 28.6, "600 K": 45.4, "1000 K": 58.0}, "isochoric_heat_capacity_J_per_K_mol_atoms": {"50 K": 4.0, "100 K": 13.8, "200 K": 21.2, "298 K": 23.2, "600 K": 24.5, "1000 K": 24.8}, "isochoric_specific_heat_at_298_K_J_per_g_K": 0.344, "mean_on_site_force_constant_N_per_m": {"Nb": 198, "Ni": 137}, "rms_displacement_along_one_axis_at_298_K_Å": {"Nb": 0.057, "Ni": 0.066}, "rms_displacement_along_one_axis_at_0_K_Å": {"Nb": 0.033, "Ni": 0.04}, "rms_displacement_by_axis_at_298_K_Å": {"Nb": {"c": 0.059, "perpendicular to c": 0.057}, "Ni": {"c": 0.066, "perpendicular to c": 0.066}}}, "structure": {"cell": {"a": 3.606, "c": 7.416}, "sites": [["Nb", "2a", 0, 0, 0], ["Ni", "2b", 0, 0, 0.5], ["Ni", "4d", 0, 0.5, 0.25]], "relaxed_in": "r²SCAN", "starting_structure": "a calculated one from the Materials Project"}, "ground_state": {"method": "r²SCAN", "program": "dft", "energy_above_hull_meV_per_atom": 7, "magnetic_order": "none"}, "notes_on_the_results": {"notes": ["The zone's boundary is listed only where a wave doubles the cell. The softest mode there has 53% of its kinetic energy on Nb and 47% on Ni. Nb moves furthest.", "The spectrum has no gap wider than 6 cm⁻¹.", "The remaining notes are on the crystal's structure and ground state.", "The crystal lies 7 meV per atom above another structure of this formula, a measured one (COD 1522733) in space group Pmmn."]}, "run_times": {"this_property": ["r²SCAN single point, 16 runs: from 18 s (4 atoms, 3,072 k-points) to 48 s (8 atoms, 1,536 k-points) on 16 vCPUs, summing to 8.2 min.", "phonopy, phonon spectrum and thermal properties from given force constants (4 atoms): 2 s on 4 vCPUs (AMD EPYC).", "phonopy, phonon density of states from given force constants (4 atoms): 1 s on 4 vCPUs (AMD EPYC).", "phonopy, phonon dispersion from given force constants (4 atoms): 2 s on 4 vCPUs (AMD EPYC).", "Together these used 2.2 vCPU-hours."]}}